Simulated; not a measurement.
{"formula": "Lu2Mo2C3", "space_group": "C2/m", "property": "Seebeck coefficient against doping and temperature", "of": {"carriers": "electrons"}, "method": {"name": "Boltzmann equation at a constant relaxation time, on r²SCAN's bands with spin–orbit coupling", "program": "The DFT code and BoltzTraP2 26.3.1", "known_error": "In our tests on six undoped semimetals at 300 K, it had the wrong sign in four, and missed the measured coefficients by 9 to 177 μV/K. In later tests with the DFT code on ScAs and WSi₂, whose bands overlap by over 1 eV, it had the right signs, and missed their small coefficients by up to 7 μV/K. Our only test on a doped crystal whose bands overlap by over 0.1 eV in r²SCAN was Cu₃SbSe₄, which is really a semiconductor, and there it missed measured coefficients by up to 340 μV/K."}, "notes": ["BoltzTraP2 interpolated the bands from 650 k-points that symmetry leaves distinct, and misses further points near the edges by about 14 meV.", "Each mass is that of one parabolic band with as many electrons and the same conductivity or Seebeck coefficient. Those are of the electrons alone, and count the undoped crystal's own among them.", "The values without an axis are for grains of all orientations side by side. In so low a symmetry the axes are the conductivity's principal ones, which are found anew at each doping and temperature.", "While one sign of carrier conducts, the coefficient depends on how the relaxation time changes with energy, and not on its length. The second set of values has scattering in proportion to the density of states, which in doped crystals missed measurements by more, nearly always falling short, and sometimes had the wrong sign. Among undoped semimetals it had the measured sign in CoSi, NbP, NbAs, TaAs and ScAs, but on r²SCAN's bands not in Fe₂VAl.", "Doping only moves the Fermi level in the static crystal's bands, which is crude at 10²¹ per cm³. Phonon drag and polarons are left out, and whether the crystal can be so doped or so heated isn't calculated."], "caution": "Some of these results are doubtful; see the notes after them.", "structure": {"cell": {"a": 11.206, "b": 3.328, "c": 5.576, "beta": 109.27}, "sites": [["Lu", "4i", 0.3841, 0, 0.6822], ["Mo", "4i", 0.1476, 0, 0.8667], ["C", "2a", 0, 0, 0], ["C", "4i", 0.2697, 0, 0.2476]], "relaxed_in": "r²SCAN", "starting_structure": "a calculated one from the Materials Project"}, "values": {"seebeck_coefficient_microvolt_per_K": null}, "ground_state": {"method": "r²SCAN", "program": "dft", "energy_above_hull_meV_per_atom": 44, "magnetic_order": "none"}, "notes_on_the_results": {"notes": ["The interpolation misses further points near the edges by about 14 meV, which is more than our check allows. So the figures are only a guide, and aren't counted as this crystal's values.", "The undoped crystal's own electrons and holes change the coefficient by 10 μV/K or more up to 10²¹ per cm³ at 300 K, up to 10²¹ at 600 K and up to 10²¹ at 900 K, and the second set's often at heavier doping and lower temperature too. Those values, of which some even have their sign reversed, hang on the overlap, and on giving electrons and holes the same relaxation time. r²SCAN can close a real gap.", "The bands have an overlap of 0.45 eV, against an overlap of 0.51 eV without spin–orbit coupling. A narrow gap or an overlap can change much with the method, and these results with it.", "Within 0.3 eV of their bottom, the conduction bands have minima at a point near k = (0.34, 0.38, 0.15) (4 valleys) and at a point near k = (0.8, 0, −0.58) (2 valleys, 0.13 eV higher). Here k is in the reciprocal axes of the conventional cell. Valleys with a barrier of under 15 meV between them count as one.", "If the real crystal has a gap, even HSE06 may leave it too narrow or closed, since the structure was relaxed without one, which can move the bonds that set it.", "The undoped values hang on the overlap, and the coefficient above all on the assumption that electrons and holes have the same relaxation time. At 300 and 600 K the two sets disagree even in its sign, so the bands alone don't settle it.", "The highest power factor is sought among the dopings of 10¹⁷ to 10²¹ per cm³ that give the coefficient the carriers' own sign, and leave the Fermi level within 0.5 eV of the overlap. At 600 and 900 K it is still rising at one of those limits. At 300 K there is no such doping. At 600 and 900 K its coefficient is under 100 μV/K in size, so the carriers' own conduction of heat would leave a poor thermoelectric.", "The remaining notes are on the crystal's structure and ground state.", "The crystal lies 44 meV per atom above another structure of this formula, one built by analogy with a form of Tb₂Mo₂C₃, in space group C2/m too but with its atoms arranged differently."]}, "run_times": {"this_property": ["r²SCAN+SOC single point with band energies, 3 runs (7 atoms, 600 k-points): from 18 s (bands at 264 k-points) to 36 s (bands at 121 k-points) on 16 vCPUs, summing to 86 s.", "BoltzTraP2, band interpolation and Boltzmann transport (7 atoms, 7 bands, 650 irreducible k-points): 10 s on 4 vCPUs (Intel Xeon).", "BoltzTraP2, band interpolation and search for valleys (7 atoms, 7 bands, 650 irreducible k-points): 7 s on 4 vCPUs (Intel Xeon).", "Together these used 24 vCPU-minutes."]}}